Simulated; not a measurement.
{"formula": "Ba8Si", "space_group": "I4/mmm", "property": "magnetic ground state among collinear orders", "method": {"name": "r²SCAN", "program": "dft", "known_error": "On metals with no moment on V to Ni or in an f shell in our tests, it told rightly whether a magnet has a net moment or is an antiferromagnet in 4 of 7, gave moments to 7 of 18 that have no magnetic order, and made weak magnets' moments several times too large. Its competing phases and elements may have used any of our builds. Put on one zero, their energies agreed within 0.13 meV per atom in nine of ten, but about one magnetic run in fifty ended in another state."}, "notes": ["The moments are spins alone, and a site's is that within a sphere whose radius is about 0.4 of its atom's shortest bond.", "A label such as Ba2 counts that element's sites, in the structure's order."], "caution": "Some of these results are doubtful; see the notes after them.", "values": {"magnetic_order": "antiferromagnetic", "kind_of_order_is_decided_in_this_method": true, "net_moment_μB_per_formula_unit": 0.0}, "structure": {"cell": {"a": 14.813, "c": 4.681}, "sites": [["Ba", "8h", 0.3733, 0.3733, 0], ["Ba", "8i", 0.336, 0, 0], ["Si", "2a", 0, 0, 0]], "relaxed_in": "r²SCAN", "starting_structure": "a calculated one from the Alexandria database"}, "ground_state": {"method": "r²SCAN", "program": "dft", "energy_above_hull_meV_per_atom": 112}, "notes_on_the_results": {"notes": ["By their coarse meshes of k-points, the list's energies can be several meV off.", "Spins are opposed in all of the Ba2–Ba2 pairs at 4.16 Å and in none at 4.68 Å. Only some starts reach its moments, and DFT often gives such a metal moments that the real one lacks, so this one's may not be real.", "This is the lowest state found from seven collinear starts. The list's distances and energies, per magnetic atom, are from rougher runs with fewer k-points, on the structure relaxed from parallel spins. With the two compared states relaxed and with the full k-points, this state lies 42 meV per magnetic atom below the state without moments. The list leaves out further states, from −28 up. The atoms that count as magnetic here are half of the Ba."]}}